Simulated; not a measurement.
{"formula": "Na2LiRhH4", "space_group": "Cmcm", "property": "refractive index and optical absorption", "method": {"name": "r²SCAN by independent particles, moved to HSE06's gap, without excitons, local fields, phonons or spin–orbit coupling", "program": "dft", "known_error": "In our tests on 54 crystals with direct gaps over 1.2 eV, it missed the refractive index measured below the gap by 3% on average, while Abbe numbers were about a quarter too high, and absorption near the edge was often only half the measured."}, "notes": ["The onsets share the error of HSE06's gap. In our tests on 13 compounds of Ru, Rh or Os without moments, to which it gave under 2.3 eV, HSE06's gap was always wider than the measured one, by 0.35 eV on average.", "Coordinates of k are in the reciprocal axes of the conventional cell."], "structure": {"cell": {"a": 4.273, "b": 9.109, "c": 9.888}, "sites": [["Na", "8f", 0, 0.1642, 0.0773], ["Li", "4c", 0, 0.4816, 0.25], ["Rh", "4c", 0, 0.7945, 0.25], ["H", "8f", 0, 0.0738, 0.6356], ["H", "8f", 0, 0.3363, 0.6301]], "relaxed_in": "r²SCAN", "starting_structure": "a calculated one, made by putting other elements into a structure from the Materials Project or the Crystallography Open Database and relaxing it with the learned potential PET-OMat"}, "values": {"refractive_index_at_long_wavelengths": 2.4, "electronic_permittivity": 6.08, "refractive_index_at_589_nm": 1.92, "refractive_index_at_589_nm_by_polarisation": {"along a": 1.61, "along b": 2.08, "along c": 2.06}, "birefringence_at_long_wavelengths": 1.229, "birefringence_at_589_nm": 0.47, "abbe_number": null, "onset_of_direct_absorption_at_1_per_μm_eV": 1.51, "onset_above_band_gap_eV": 0.06, "onset_of_direct_absorption_at_10_per_μm_eV": 1.66, "direct_absorption_at_589_nm_per_μm": 30, "efficiency_of_an_ideal_solar_cell_0.5_μm_thick_by_direct_absorption_percent": 30.2}, "ground_state": {"method": "r²SCAN", "program": "dft", "energy_above_hull_meV_per_atom": 25, "magnetic_order": "none"}, "notes_on_the_results": {"notes": ["Every transition is moved up by 0.54 eV, which makes the least direct gap 1.51 eV, as in HSE06. The band gap in HSE06 is 1.45 eV, and without phonons nothing is absorbed between the two.", "The transition across r²SCAN's least direct gap, at a point near k = (0.55, 0.01, 0.01), is allowed: its Kane energy 2|p|²/m is 1.91 eV, as a mean over polarisations (5.7 along a, 0.01 along b and 0.00 along c). That is summed over the 2 transitions within about 0.03 eV of the lowest.", "Some polarisation reaches 1 per μm at 1.51 eV, and at 1.70 eV all of them do, a spread of 0.18 eV. By axis, it is first reached at 1.51 eV along a, 1.70 eV along b and 1.68 eV along c.", "Up to 9 eV, the mean ε₂, smoothed by 0.1 eV, has peaks of 15 at 1.8 eV and 4.2 at 6.6 eV.", "Light of 589 nm lies above the direct gap, so the index there is the real part of a complex one, which we haven't tested and which can change fast with the wavelength. The mean index doesn't rise from 656 nm to 486, where it is 2.49 and 1.76, so it has no Abbe number.", "The mean indices, the absorption, its onsets and the efficiency are from n and k averaged over the three principal polarisations, whose permittivities are the eigenvalues of the complex tensor. The electronic permittivity is the mean of those eigenvalues in the static limit, and so needn't be the mean index squared. At 589 nm the three polarisations have indices of 1.61, 2.06 and 2.08, and coefficients 4πk/λ of 88, 0.46 and 0.98 per μm. Where the polarisations differ much, a real film or powder can be far from their mean, depending on its grains' size and orientation. For the first polarisation, ε₁ is negative, and a flat face would reflect 73% of the light, so the coefficient says how fast light dies away inside the crystal, and not how much of a beam is absorbed. Strong transitions at lower photon energies push at least one polarisation's ε₁ near or below zero there. Local fields and those transitions' lifetimes would move and weaken that resonance, so the values at this wavelength are only rough.", "Sunlight (AM1.5G) offers 30.9 mA/cm² above the band gap of 1.45 eV, of which a film 500 nm thick on a mirror, with no reflection at its front, absorbs 28.5 by direct transitions. With only the radiative loss of a perfect absorber with that gap, a film's efficiency would be 30.2%.", "The remaining notes are on the crystal's structure and ground state.", "At its size, the gap in r²SCAN is typically 20 to 40% too narrow, by our tests, and can be under half the real one."]}, "run_times": {"this_property": ["HSE06 single point with band energies (16 atoms, 96 k-points, bands at 4 k-points): 13 s on 16 vCPUs (AMD EPYC).", "r²SCAN single point with independent-particle optics (16 atoms, 120 k-points, 60-point k-mesh for the optics, 96 bands, k·p interpolation between the k-points): 37 s on 4 vCPUs (Intel Xeon).", "r²SCAN single point with independent-particle optics (16 atoms, 120 k-points, 1 k-point for the optics, 31 empty bands): 21 s on 4 vCPUs (Intel Xeon).", "Together these used 7.3 vCPU-minutes."]}}